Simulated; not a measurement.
{"formula": "La2ZrS5", "space_group": "Pnma", "property": "an insulator's quasiparticle gap, with spin–orbit coupling", "method": {"name": "G₀W₀ with spin–orbit coupling, starting from the crystal as relaxed in r²SCAN", "program": "dft", "run_in": "G₀W₀ with spin–orbit coupling", "as_run": ["G₀W₀ from r²SCAN, by the DFT code, on the structure that r²SCAN relaxed in the DFT code, with the screening's full dependence on frequency and without phonons. Each band edge is then moved as spin–orbit coupling moves it in r²SCAN. G₀W₀'s gap includes the effect of the self-energy's off-diagonal terms."], "by_quantity": ["band gap, least direct gap: G₀W₀ from r²SCAN, plus r²SCAN's shift by spin–orbit coupling"], "in_general": "One step of many-body perturbation theory corrects the band edges, usually r²SCAN's. With elements beyond Ni, each then moves as spin–orbit coupling moves it in r²SCAN. Excitons and phonons are left out. On 23 heavy-atom crystals it missed measured gaps by 0.2 eV on average and 0.9 at worst, mostly too wide. Beyond those, CsF's was 0.8 too narrow. Those tests extrapolated the basis, where this calculation takes the DFT code's correction for it, and their errors needn't hold where compact d or f levels form a band edge. None of these tests had the self-energy's off-diagonal terms. The DFT code calculates the quasiparticle levels, and r²SCAN's with and without the coupling. Our own scripts extrapolate the first in k-points, apply the DFT code's correction for the incomplete basis and the effect of its off-diagonal terms, interpolate them onto the crystal's denser bands, and add the coupling's effect.", "caveats": ["No parameter was fitted to measurement, but r²SCAN is G₀W₀'s usual start here because it came nearest to measured gaps in tests, which may have included this crystal."]}, "caution": "Some of these results are doubtful; see the notes after them.", "structure": {"cell": {"a": 11.599, "b": 8.224, "c": 7.445}, "sites": [["La", "8d", 0.1724, 0.0013, 0.0529], ["Zr", "4c", 0.0093, 0.25, 0.5729], ["S", "4c", 0.0046, 0.25, 0.9417], ["S", "4c", 0.19, 0.25, 0.3576], ["S", "4c", 0.2932, 0.25, 0.8368], ["S", "8d", 0.0762, 0.5339, 0.6739]], "relaxed_in": "r²SCAN", "starting_structure": "a measured one from the Crystallography Open Database"}, "values": {"band_gap_by_G₀W₀_plus_r²SCAN's_shift_by_spin–orbit_coupling_in_eV": 2.11, "least_direct_gap_by_G₀W₀_plus_r²SCAN's_shift_by_spin–orbit_coupling_in_eV": 2.11, "excess_of_the_least_direct_gap_over_the_band_gap_by_G₀W₀_plus_r²SCAN's_shift_by_spin–orbit_coupling_in_eV": 0}, "notes_on_the_results": {"notes": ["G₀W₀ from r²SCAN, by the DFT code, on the structure that r²SCAN relaxed in the DFT code, with the screening's full dependence on frequency and without phonons. Each band edge is then moved as spin–orbit coupling moves it in r²SCAN. G₀W₀'s gap includes the effect of the self-energy's off-diagonal terms.", "Band gap in G₀W₀, with spin–orbit coupling: 2.11 eV, direct, at Γ. Without the coupling the band gap is 2.12 eV. The steps and the error that follow are of that gap.", "In r²SCAN, G₀W₀'s two edge states lie 1.42 eV apart. With bare exact exchange in place of r²SCAN's exchange and correlation they would lie 8.3 eV apart, so screening and the bands' mixing together take back 6.2 eV. The quasiparticles' weights Z are 0.77 at the top and 0.79 at the bottom.", "Convergence: 8 k-points, with the screening and the empty bands cut off at 100 eV, give an unconverged 2.09 eV between the two states that form the edges once the basis is corrected, but before the bands mix. Extrapolating the mesh, from 4 and 8 points, changes that by +0.01 eV. The DFT code's own correction for the incomplete basis, taken from two further runs on that finer mesh, one without it and one with it and with the program's own choice of bands and screening cutoff, changes it by +0.12 eV. The self-energy's off-diagonal terms, which let the bands mix, are from one more run on that mesh, with more bands, and change the gap by −0.11 eV. The numerical error is about ±0.25 eV, mostly from the basis. That error's share from the basis isn't measured for this crystal, but is taken as 40% of the correction, and at least 0.25 eV. That of the mixing is taken as 1% of the gap.", "r²SCAN can mix the empty f levels of La with the d levels, which the off-diagonal terms can undo. The weights Z, the gaps between the same states and any remark on the bands' order are for the states before they mix. The compact f levels of La converge very slowly with the basis in GW, so where they form a band edge, the gap rests on the DFT code's correction for that basis, and may be off by a few tenths of an eV.", "The self-energy's off-diagonal terms, which G₀W₀ usually leaves out, are included here. They change its band gap by −0.11 eV, and that figure may be off by an amount that isn't measured for this crystal."], "on_the_method": {"caveats": ["r²SCAN can mix the empty f levels of La with the d levels, which the off-diagonal terms can undo. The weights Z, the gaps between the same states and any remark on the bands' order are for the states before they mix. The compact f levels of La converge very slowly with the basis in GW, so where they form a band edge, the gap rests on the DFT code's correction for that basis, and may be off by a few tenths of an eV.", "The self-energy's off-diagonal terms, which G₀W₀ usually leaves out, are included here. They change its band gap by −0.11 eV, and that figure may be off by an amount that isn't measured for this crystal.", "The numerical error is about ±0.25 eV, mostly from the basis. That error's share from the basis isn't measured for this crystal, but is taken as 40% of the correction, and at least 0.25 eV. That of the mixing is taken as 1% of the gap."], "uncertainty_of_the_calculation": {"band gap": "0.25 eV"}}}, "run_times": {"this_calculation": ["G₀W₀@r²SCAN quasiparticle energies with their ground state, 2 runs (32 atoms, 1,741 bands, 100 eV screening cutoff): 56 s (4 k-points) and 98 s (8 k-points) on 16 vCPUs (AMD EPYC).", "G₀W₀@r²SCAN quasiparticle energies without the basis correction, with their ground state (32 atoms, 8 k-points, 1,741 bands, 100 eV screening cutoff): 4.7 min on 16 vCPUs (Intel Xeon).", "G₀W₀@r²SCAN quasiparticle energies with the basis correction, with their ground state (32 atoms, 8 k-points, 1,082 bands, 101 eV screening cutoff): 4.6 min on 16 vCPUs (Intel Xeon).", "G₀W₀@r²SCAN quasiparticle energies with the basis correction and off-diagonal terms, with their ground state (32 atoms, 8 k-points, 1,322 bands, 101 eV screening cutoff): 4.7 min on 16 vCPUs (Intel Xeon).", "r²SCAN single point with band energies (32 atoms, 18 k-points, bands at 1 k-point): 21 s on 4 vCPUs (AMD EPYC).", "r²SCAN+SOC single point with band energies (32 atoms, 18 k-points, with a search for the band edges over many further k-points): 54 s on 16 vCPUs (AMD EPYC).", "Together these used 4.7 vCPU-hours."]}}